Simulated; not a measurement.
{"formula": "SrCaCu3", "space_group": "Cmcm", "property": "optical response and colour of a metal", "method": {"name": "r²SCAN", "program": "dft", "known_error": "In our tests on 21 metals, its reflectance near 633 nm missed the measured one by 4 percentage points in the median, but by 19 to 28 in copper, TiN and AuAl₂, and in an earlier test by 38 in VN."}, "notes": ["The spectrum is that of independent particles, without local fields or spin–orbit coupling. The free electrons' damping isn't calculated, but taken as 0.1 eV. The transitions between bands are smeared by 0.1 eV, and their lifetimes, which would smooth peaks and dips, are left out.", "A reflectance is a flat surface's at normal incidence, and the colour is that of its mirror reflection in daylight. They and ε are means over polarisations. The film is free-standing and has that mean ε, and the sunlight is AM1.5G. The sphere is far smaller than the wavelength, and a value for a range is a mean over photon energy.", "r²SCAN puts the filled d bands of Cu too high, so any transitions from them begin too low, in a true metal by some tenths of an eV.", "The lowest plasmon is taken as the first energy at which ε₁ rises through zero with an ε₂ under 2, or under 5 if that zero is sharp. The strongest peak of energy loss can lie far higher."], "structure": {"cell": {"a": 4.237, "b": 25.415, "c": 4.209}, "sites": [["Sr", "4c", 0, 0.0718, 0.25], ["Ca", "4c", 0, 0.796, 0.25], ["Cu", "4c", 0, 0.3784, 0.25], ["Cu", "4c", 0, 0.4752, 0.25], ["Cu", "4c", 0, 0.6702, 0.25]], "relaxed_in": "r²SCAN", "starting_structure": "a calculated one from the Alexandria database"}, "values": {"unscreened_plasma_energy_of_free_electrons_eV": 4.63, "least_unscreened_plasma_energy_over_polarisations_eV": 4.04, "polarisation_of_plasmon_and_onset": "along c", "lowest_plasmon_eV": 7.23, "interband_onset_eV": null, "reflectance_percent": {"450 nm": 50, "550 nm": 59, "633 nm": 59, "650 nm": 59}, "permittivity_at_633_nm": {"ε1": -6.4, "ε2": 10}, "interband_ε2": {"0.5 eV": 48, "0.75 eV": 33, "1 eV": 25, "1.25 eV": 22, "1.5 eV": 15, "2 eV": 10, "3 eV": 6.0, "5 eV": 2.8}, "plasmonic_quality_−ε1/ε2_at_633_nm": 0.62, "colour_CIELAB": {"L*": 81, "a*": -1, "b*": 8, "C*": 8}, "sunlight_absorbed_by_an_opaque_piece_percent": 36, "daylight_through_a_10_nm_film_percent": 41, "width_of_hyperbolic_range_eV": 0.0, "absorption_of_a_small_sphere_in_water_um2_per_um3": {"400 to 700 nm": 30, "700 to 1350 nm": 7.1}, "mean_interband_ε2_from_800_to_2500_nm": 27}, "ground_state": {"method": "r²SCAN", "program": "dft", "energy_above_hull_meV_per_atom": 40, "magnetic_order": "none"}, "notes_on_the_results": {"notes": ["The free electrons' plasma energy is 4.63 eV (4.0 along a, 4.1 along b and 5.6 along c). The plasmon is given for light polarised along c, where the crystal conducts best. With the transitions between bands, the lowest plasmon lies at 7.23 eV, where that polarisation's ε₁ rises through zero and ε₂, with the free electrons' part, is 1.3. By axis, the lowest plasmons are: none under 8 eV (a zero at 1.88 eV is too damped) along a, 7.54 eV along b and 7.23 eV along c.", "For light polarised along c, the ε₂ of the transitions between bands is already over 1 at 0.3 eV, the lowest energy that is looked at, so no onset is given. A clear window, in which it stays under 1 just above the plasmon, is looked for only where the plasmon lies under 5 eV.", "At 633 nm, by axis, ε is 0.51 + 10i along a, −11 + 10i along b and −8.8 + 11i along c. Depending on the polarisation, it reflects 42% along a, 70% along b and 65% along c, a contrast of 28 points.", "The absorption of a small sphere of it in water has no strong, clear peak between 0.5 and 5 eV, but rises to 164 μm² per μm³ by 5 eV. The sphere's plasmon needs ε₁ near −3.5 and a small ε₂.", "From 7.24 eV to 8 eV, the highest that is looked at, ε₁ is negative for one polarisation and positive for another, and that is the widest of several such stretches. But to count as hyperbolic it has to be larger in size than ε₂ in both, and no such range is 0.05 eV wide. Within that stretch it comes nearest at 7.91 eV, where ε is −0.18 + 1.4i along a, 0.15 + 1.1i along b and 0.08 + 1.3i along c."]}, "run_times": {"this_property": ["r²SCAN single point with independent-particle optics (10 atoms, 256 k-points, 128-point k-mesh for the optics, 163 bands, k·p interpolation between the k-points): 2.2 min on 4 vCPUs (AMD EPYC)."]}}